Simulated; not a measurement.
{"formula": "Rb2TlTiI6", "space_group": "P-1", "property": "refractive index and optical absorption", "method": {"name": "r²SCAN+U+rVV10 by independent particles, moved to HSE06's gap, without excitons, local fields, phonons or spin–orbit coupling", "program": "dft", "known_error": "We have no test on magnets, and in our tests on 54 other crystals with direct gaps over 1.2 eV, it missed the refractive index measured below the gap by 3% on average."}, "notes": ["In a magnet one shift for all transitions is crude, and those within an ion's own shell, which colour many such crystals, are missing. If p, d or f levels of Tl and I form a band edge, spin–orbit coupling mixes them, which can brighten a weak or forbidden transition, though not one that parity forbids, and can shrink the spread between polarisations.", "Spin–orbit coupling, which is left out, narrows the band gap by an estimated 0.10 eV, and may move the onsets by as much.", "HSE06 can hold up moments and open a false gap in a compound that is really a metal, as many with one d electron or a mixed valence are.", "The onsets share the error of HSE06's gap. In our tests on 44 magnetic insulators of 3d metals, HSE06 missed the measured gap, mostly an edge of absorption, by 0.7 eV on average, and was usually too wide.", "The remaining notes are on the crystal's structure and ground state.", "In our tests on five chlorides and bromides, the gap in r²SCAN with a U was up to 1.5 eV too narrow.", "r²SCAN+U+rVV10 can choose the wrong magnetic order, or give one to a crystal that really has none.", "A U can give moments to a compound with one d electron that really has none, as it does the metal SrVO₃, and VO₂, whose ions really pair.", "With a U, an order of the d orbitals can distort a crystal far more than it really does."], "caution": "The crystal's structure or ground state is in some doubt; see the notes after the results.", "values": {"refractive_index_at_long_wavelengths": 2.08, "electronic_permittivity": 4.34, "refractive_index_at_589_nm": 2.27, "refractive_index_at_589_nm_by_polarisation": {"at 33° from b": 2.21, "at 50° from c": 2.26, "at 4° from a": 2.34}, "birefringence_at_long_wavelengths": 0.055, "birefringence_at_589_nm": 0.137, "abbe_number": null, "onset_of_direct_absorption_at_1_per_μm_eV": 2.42, "onset_above_band_gap_eV": 0.07, "onset_of_direct_absorption_at_10_per_μm_eV": 3.07, "direct_absorption_at_589_nm_per_μm": 0, "efficiency_of_an_ideal_solar_cell_0.5_μm_thick_by_direct_absorption_percent": 13.5}, "structure": {"cell": {"a": 7.943, "b": 8.184, "c": 8.61, "alpha": 63.61, "beta": 63.57, "gamma": 64.21}, "sites": [["Rb", "2i", 0.26, 0.2268, 0.2651], ["Tl", "1a", 0, 0, 0], ["Ti", "1h", 0.5, 0.5, 0.5], ["I", "2i", 0.1772, 0.3587, 0.6692], ["I", "2i", 0.2741, 0.7968, 0.666], ["I", "2i", 0.3678, 0.7417, 0.1884]], "relaxed_in": "r²SCAN+U+rVV10 (U = 1.4 eV on Ti)", "starting_structure": "a calculated one from the Alexandria database"}, "ground_state": {"method": "r²SCAN+U+rVV10", "program": "dft", "energy_above_hull_meV_per_atom": 24, "magnetic_order": "antiferromagnetic", "kind_of_order_is_decided_in_this_method": false}, "notes_on_the_results": {"notes": ["Every transition is moved up by 0.67 eV, which makes the least direct gap 2.42 eV, as in HSE06. The band gap in HSE06 is 2.35 eV, and without phonons nothing is absorbed between the two.", "The transition across r²SCAN+U+rVV10's least direct gap is weak: its Kane energy 2|p|²/m is 0.52 eV, as a mean over polarisations. The first transition at that point whose mean Kane energy is 1 eV or more lies 1.23 eV higher.", "Some polarisation reaches 1 per μm at 2.42 eV, and at 2.52 eV all of them do, a spread of 0.09 eV. The first polarisation lies at 19° from a and the last at 52° from b, 89° apart.", "Up to 9 eV, the mean ε₂, smoothed by 0.1 eV, has peaks of 3.1 at 3.8 eV, 4.3 at 5.7 eV and 5.2 at 8.0 eV.", "The mean index rises by 0.1277 from 656 to 486 nm, for an Abbe number of 10.0, which doesn't count, since the crystal absorbs at or near those wavelengths.", "Sunlight (AM1.5G) offers 8.2 mA/cm² above the band gap of 2.35 eV, of which a film 500 nm thick on a mirror, with no reflection at its front, absorbs 7.2 by direct transitions. With only the radiative loss of a perfect absorber with that gap, a film's efficiency would be 13.5%.", "The remaining notes are on the crystal's structure and ground state.", "The crystal's relaxation began in space group R-3 with 10 atoms in the primitive cell, and didn't keep that symmetry.", "The magnetic order is undecided, since the lowest states are too close to rank with confidence. The spins lie 7.9 Å or more apart and hardly couple, so they would be paramagnetic at all but the lowest temperatures.", "The gap depends on the order: in r²SCAN+U+rVV10 and on the same k-points, another state, with a net moment of 1.0 μB per formula unit, has a gap that is 0.09 eV narrower."]}, "run_times": {"this_property": ["HSE06 single point with band energies (20 atoms, 6 k-points, bands at 10 k-points, spin-polarised): 2.5 min on 32 vCPUs (Intel Xeon).", "r²SCAN+U+rVV10 single point with independent-particle optics (20 atoms, 60 k-points, 30-point k-mesh for the optics, 296 bands, k·p interpolation between the k-points, spin-polarised): 2.2 min on 16 vCPUs (AMD EPYC).", "r²SCAN+U+rVV10 single point with independent-particle optics (20 atoms, 60 k-points, 1 k-point for the optics, 55 empty bands, spin-polarised): 3.6 min on 16 vCPUs (Intel Xeon).", "Together these used 2.9 vCPU-hours."]}}